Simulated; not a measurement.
{"subject": "Segregation of H as an interstitial to the metastable form of the coincidence interface of NiAl(110) with N-terminated wurtzite AlN(000-1)", "series": ["Guests as interstitials at the metastable form of the coincidence interface of NiAl(110) with N-terminated wurtzite AlN(000-1), in which the guest changes", "H as an interstitial at the interfaces of NiAl (CsCl type), in which the other material or the faces that meet changes"], "method": "Plane-wave PAW r²SCAN, at a cutoff of 510 eV, with no spin–orbit coupling, zero-point energy or entropy. The periodic cell has 196 sites and one guest for every 0.93 nm² of the interface, 8.1 Å from its images. Its size is fixed, and its second interface, whose atoms are held, is 14.2 Å away across the NiAl. The learned potential PET-MAD proposed forms at the interface from 78 starts. r²SCAN relaxed 15 of those forms, mostly the likeliest to be lowest. The perfect crystal, in a cell of 128 sites, was searched likewise. Throughout, the perfect crystal included, the guest is an added atom. It may prefer another sort of site, which isn't compared here. A guest beside a vacancy wasn't tried, and a large one may lie lower there. Nor was it tried on the sites of the AlN or inside that, where it may lie lower. Relaxations ran to 0.015 eV/Å, looser than the program's default, on 4 k-points with a Gaussian smearing of 0.25 eV. Each energy is a single point on 26 k-points, at a smearing of 0.15 eV, with a search for lower electronic states, extrapolated to no smearing. In those the program solves a few k-points and interpolates to the rest, which isn't its default, and the search's trials take a coarser mesh. The other cells' meshes are about as dense. The other methods are such single points on r²SCAN's lowest structures, scaled to their own volume of NiAl: PBEsol (480 eV, lengths × 0.9993) and RPBE (480 eV, lengths × 1.0186). Neighbours are an element's atoms up to 1.25 times as far as its nearest. A segregation energy is a form's energy less that of the guest's lowest form in the perfect crystal, so a negative one means that the interface binds it. Whether the guest would dissolve or precipitate isn't tested.", "known_errors": "In our tests on 6 cases at interfaces, twice the area moved the lowest segregation energy by 0.04 eV on average (8% of the mean size, and at most 0.11 eV), and the change in the work of separation by 0.07 eV on average (8% of the mean size, and at most 0.18 eV). Harder searches on other potentials found a form over 0.05 eV lower, in the bulk or at the interface, in none of 20 random cases, and on the faces in 4 of 20. None of those tests had a compound wire or SiO2. An added guest in a conducting compound has many forms. ", "lab_check": "Too few measurements could be compared to pass or fail our segregation energies at interfaces. Against the only one, a loosely measured enthalpy at Al's interface with Al₂O₃, r²SCAN bound the guest too weakly, by 57% of the measured size.", "clean_interface": {"method": "r²SCAN", "surface_cells_of_wire_and_partner": [8, 11], "angle_between_their_shortest_lattice_vectors_deg": 12.4, "wire_strain_percent": 0, "partner_principal_strains_percent": [3.7, -2.7], "wire_thickness_A": 14.2, "partner_thickness_A": 10.2, "wire_atoms_in_a_full_layer": 16, "wire_atoms_added_at_the_interface": -4, "wires_outer_layers": [{"atoms": 12, "spacing_from_the_partners_first_layer_A": 1.83}], "pairs_across_the_interface": {"Al-Al": {"shortest_A": 2.63, "within_2.9_A": {"pairs_per_nm2": 5.4, "mean_A": 2.78}}, "Al-N": {"shortest_A": 1.88, "within_2.3_A": {"pairs_per_nm2": 7.5, "mean_A": 1.98}}, "Ni-Al": {"shortest_A": 2.69, "within_2.94_A": {"pairs_per_nm2": 6.5, "mean_A": 2.8}}, "Ni-N": {"shortest_A": 1.95, "within_2.34_A": {"pairs_per_nm2": 6.5, "mean_A": 2.01}}}, "work_of_separation_J_m2": 3.93, "parted_face": "The faces keep the interface's own arrangement or number of atoms, so they aren't both perfect.", "work_of_adhesion_against_a_perfect_face_J_m2": 3.37, "work_of_parting_one_layer_within_the_wire_J_m2": 3.3, "found_by": "learned potentials' searches over translations and the number of the wire's formula units, with the lowest forms relaxed in r²SCAN. The orientation and termination were chosen, and the interface was kept sharp.", "antisites": "The clean interface already has Ni near a site of the crystal's Al (0.9 Å from the plane). Sites here are named by their atoms in the clean cell. So a guest or vacancy in such an atom's place is really on the other sublattice, and its binding includes that antisite's removal, while the other element in its place restores the crystal's order."}, "doubts": ["Some of these results are doubtful; see the notes after them."], "in_the_perfect_crystal": [{"form": "interstitial", "r²SCAN": {"nearest_site_of_the_clean_cell_A": 1.43, "guest_to_neighbours_A": {"Ni": [1.57, 1.57], "Al": [2.06, 2.06, 2.06, 2.06]}, "guest_Voronoi_volume_A3": 6.7, "largest_move_of_the_host_A": 0.14, "guest_Bader_charge_e": -0.65}}], "at_the_interface": [{"form": "interstitial, 2.0 Å from the plane", "such_places_per_nm2": 1.08, "r²SCAN": {"nearest_site_of_the_clean_cell_A": 1.68, "guest_to_neighbours_A": {"Ni": [1.63, 1.66], "Al": [2.07, 2.4]}, "guest_Voronoi_volume_A3": 11.9, "largest_move_of_the_host_A": 0.12, "guest_Bader_charge_e": -0.36, "segregation_energy_eV": -0.79}}, {"form": "interstitial, 1.2 Å from the plane", "such_places_per_nm2": 1.08, "r²SCAN": {"nearest_site_of_the_clean_cell_A": 1.3, "guest_to_neighbours_A": {"Ni": [1.65, 1.68, 1.7], "Al": [1.96]}, "guest_Voronoi_volume_A3": 8.9, "largest_move_of_the_host_A": 0.37, "guest_Bader_charge_e": -0.42, "segregation_energy_eV": -0.78}}, {"form": "interstitial, 1.5 Å from the plane", "such_places_per_nm2": 1.08, "r²SCAN": {"nearest_site_of_the_clean_cell_A": 1.73, "guest_to_neighbours_A": {"Ni": [1.66, 1.69], "Al": [1.93, 2.15]}, "guest_Voronoi_volume_A3": 11.0, "largest_move_of_the_host_A": 0.2, "guest_Bader_charge_e": -0.48, "segregation_energy_eV": -0.74}}, {"form": "interstitial, 1.5 Å from the plane", "such_places_per_nm2": 1.08, "r²SCAN": {"nearest_site_of_the_clean_cell_A": 1.54, "guest_to_neighbours_A": {"Ni": [1.59, 1.66], "Al": [2.06, 2.14]}, "guest_Voronoi_volume_A3": 9.4, "largest_move_of_the_host_A": 0.12, "guest_Bader_charge_e": -0.41, "segregation_energy_eV": -0.7}}, {"form": "interstitial, 1.7 Å from the plane", "such_places_per_nm2": 1.08, "r²SCAN": {"nearest_site_of_the_clean_cell_A": 1.61, "guest_to_neighbours_A": {"Ni": [1.52], "Al": [1.9, 2.06]}, "guest_Voronoi_volume_A3": 12.9, "largest_move_of_the_host_A": 0.14, "guest_Bader_charge_e": -0.49, "segregation_energy_eV": -0.67}}, {"form": "interstitial, 1.5 Å from the plane", "such_places_per_nm2": 1.08, "r²SCAN": {"nearest_site_of_the_clean_cell_A": 1.58, "guest_to_neighbours_A": {"Ni": [1.63, 1.68], "Al": [1.95, 2.11, 2.32]}, "guest_Voronoi_volume_A3": 9.6, "largest_move_of_the_host_A": 0.12, "guest_Bader_charge_e": -0.55, "segregation_energy_eV": -0.66}}], "lowest_form": {"segregation_energy_eV": {"r²SCAN": -0.79, "PBEsol": -0.75, "RPBE": -0.7}, "agreement": "The methods agree on the sign. In r²SCAN, PBEsol and RPBE the interface binds the guest. They span 0.09 eV, or 11% of the largest."}, "cohesion": {"method": "The cell is parted between its two materials by 13 Å of vacuum, with a dipole correction, and relaxed. The change in the work of separation is the guest's energy on the faces less that in its lowest form at the interface (Rice and Wang's measure), so a positive one strengthens it and a negative one embrittles it. This is ideal brittle parting, with no plasticity, and it matters only as far as the guest gathers there. r²SCAN relaxed 13 of the potential's forms on the faces. The two materials stay joined at the cell's second interface.", "lab_check": "This sort missed its lab check, of the sign of a guest's effect on adhesion. With the guest in the lowest form that counted on either face, r²SCAN (in some cases r²SCAN+rVV10) had the right sign in 12 of 13 cases where it lowers a measured adhesion, and in 6 of 11 where it raises one (3 of 11 before we found values on oxides' faces unsound, and stopped counting them). With the guest kept on the wire's face those were 9 of 13 and 9 of 11. Most of the measurements are loose, and a bare face can be far more reactive than a real one.", "doubts": ["Some of these results are doubtful; see the notes after them."], "with_the_guest_on_the_face_of_the_wire": {"form": "added, 0.9 Å beyond the outermost plane of the face of NiAl", "r²SCAN": {"guest_to_neighbours_A": {"Ni": [1.62], "Al": [1.74]}, "largest_move_of_the_host_A": 0.1, "guest_Bader_charge_e": -0.64, "change_in_work_function_eV": 0.05, "segregation_energy_eV": -1.5}, "change_in_work_of_separation_eV_per_guest": {"r²SCAN": -0.71, "PBEsol": -0.52, "RPBE": -0.64}, "at_this_coverage": {"r²SCAN": {"J_m2": -0.12, "percent_of_the_clean_work": -3.1}}, "agreement": "The methods agree on the sign. In r²SCAN, PBEsol and RPBE it lowers the work of this parting, which isn't the easiest. They span 0.19 eV, or 27% of the largest."}, "with_the_guest_on_the_face_of_the_other_material": {"form": "added, 1.1 Å beyond the outermost plane of the face of AlN", "r²SCAN": {"guest_to_neighbours_A": {"N": [1.02]}, "largest_move_of_the_host_A": 0.14, "guest_Bader_charge_e": 0.37, "change_in_work_function_eV": -0.21, "segregation_energy_eV": -3.22}, "change_in_work_of_separation_eV_per_guest": {"r²SCAN": -2.42, "PBEsol": -2.46, "RPBE": -2.44}, "at_this_coverage": {"r²SCAN": {"J_m2": -0.42, "percent_of_the_clean_work": -10.6}}, "agreement": "The methods agree on the sign. In r²SCAN, PBEsol and RPBE it lowers the work of separation of the interface. They span 0.04 eV, or 2% of the largest."}, "notes_on_the_results": {"doubts": ["In r²SCAN, PBEsol and RPBE, on the faces, the cell without the guest is magnetic, and the guest can change its moments.", "The clean NiAl parts more easily within itself, so this isn't where the joint would break, and its own atoms may also gain by staying on the other face.", "So its faces are metastable, and the value of a guest that disturbs them is unsure by up to about 0.6 eV."]}}, "structure": {"about": "The lowest form at the interface, relaxed in r²SCAN, in Å, from the guest outwards. The interface is normal to z.", "cell": [[0.0, 8.099, 0.0], [-11.454, 0.0, 0.0], [0.189, -0.338, 24.454]], "atoms": "H 0.00 0.00 0.00; Ni -1.28 0.14 -1.00; Ni 1.35 0.19 -0.95; Al 0.07 -1.90 -0.82; Al 0.02 2.24 -0.86; Al -2.34 0.15 1.10; Al 2.43 0.20 1.11; Al 0.07 0.15 -3.01; Ni 1.28 2.63 1.08; N -1.46 0.35 2.80; N 1.85 -0.32 2.85; Al -2.70 -1.91 -0.87; Ni -0.06 -3.29 1.09; Al 0.35 0.81 3.38; Al 2.88 -1.82 -0.82; Al -2.74 2.13 -0.87; Ni -1.35 -1.88 -2.87; Al 2.83 2.22 -0.83; Ni 1.50 -1.88 -2.85; Ni -1.37 2.17 -2.89; N -0.29 -2.58 2.91; Ni 1.50 2.18 -2.88; N 0.74 2.57 2.96; Al -2.82 0.15 -2.90; Al 2.94 0.16 -2.86; Al -1.68 -1.42 3.46; Ni -4.09 0.09 -0.73; Ni 1.45 -3.87 -0.87; Ni -1.34 -3.92 -0.97; Al 1.43 -2.09 3.44; Ni 4.25 0.18 -0.73; Ni -3.96 -1.86 1.09; Al -2.77 1.60 3.48; Ni -4.15 2.01 1.06; Ni 4.11 2.08 1.11; Al 2.83 -3.67 1.16; Al -2.44 4.01 1.15; Al 0.08 -3.90 -2.93; Ni 4.47 -1.78 1.03; N -3.45 -1.83 3.01; Al 3.55 0.12 3.59; N -2.42 3.38 2.95; Ni -1.39 0.16 -4.93; Ni 1.55 0.16 -4.93; Al -0.62 3.77 3.49; Al 0.09 -1.87 -4.91; Al 2.47 3.01 3.56; N 3.88 1.87 3.07; N 2.82 -3.31 3.02; Al 0.06 2.18 -4.92; N 0.38 0.79 5.33; Ni -4.23 -1.85 -2.86; N -4.55 1.10 2.92; Ni 4.39 -1.86 -2.79; Ni -4.26 2.16 -2.80; Al -2.83 -3.90 -2.87; Ni 4.37 2.17 -2.80; Al 2.95 -3.88 -2.83; Ni -4.10 -3.96 -0.65; N -1.69 -1.40 5.38; N 4.94 -1.02 2.92; Ni 4.34 -3.85 -0.69; Al -5.69 0.20 1.31; Al -5.56 -1.87 -0.80; Al -2.80 -1.87 -4.89; N 1.43 -2.11 5.37; Al 2.95 -1.87 -4.87; Al -4.76 -0.67 3.61; Al -2.82 2.19 -4.89; Al 2.96 2.18 -4.87; Al -1.35 0.35 5.96; Al -5.70 2.16 -0.76; N -2.74 1.56 5.38; Al 1.75 -0.37 5.98; Al -5.66 0.16 -2.78; Al -3.79 -3.55 3.61; Ni -1.38 -3.88 -4.89; Al 4.56 -2.80 3.55; Ni 1.54 -3.91 -4.89; Ni -4.26 0.15 -4.89; N 3.52 0.08 5.46; Al -0.31 -2.58 5.97; Al 0.72 2.55 5.97; Ni 4.38 0.16 -4.88; N -0.64 3.75 5.41; N 2.47 3.02 5.45; Al 0.08 0.16 -6.92; Al -5.61 -3.94 1.21; Al 5.59 2.33 3.58; Al -3.41 -1.84 6.03; Al -2.38 3.31 6.01; Ni -1.35 -1.87 -6.91; N -4.81 -0.65 5.47; Ni 1.52 -1.86 -6.95; Al 3.85 1.85 6.03; Al 2.80 -3.31 5.99; Ni 1.51 2.19 -6.91; Al -5.65 -3.90 -2.78; Ni -1.37 2.18 -6.95; Al -2.80 0.16 -6.92; N -5.52 -4.01 3.09; Al 2.94 0.16 -6.91; Ni -4.25 -3.88 -4.88; N -3.76 -3.60 5.49; Al -4.47 1.11 6.03; Ni 4.38 -3.90 -4.86; N 4.56 -2.84 5.46; Al -5.67 -1.87 -4.87; Al -5.65 2.18 -4.86; Al 4.90 -1.09 6.06; Al 0.08 -3.89 -6.88; N -1.36 0.38 7.87; N 1.76 -0.34 7.88; N 5.61 2.29 5.48; N -0.33 -2.56 7.88; Ni -4.24 -1.87 -6.91; N 0.72 2.58 7.89; Ni 4.36 -1.86 -6.94; Al -2.80 -3.89 -6.90; Ni -4.23 2.18 -6.93; Al 2.95 -3.89 -6.89; Ni 4.37 2.18 -6.89; Al 0.38 0.83 8.46; Al -1.69 -1.37 8.50; Al 1.41 -2.11 8.45; N -3.43 -1.81 7.93; N -2.38 3.32 7.91; Al -5.67 0.16 -6.91; N 2.79 -3.29 7.89; N 3.84 1.86 7.92; Al -2.73 1.56 8.46; Ni -1.35 0.13 -8.93; Ni 1.51 0.18 -8.93; Al -5.52 -4.04 6.03; N -4.48 1.12 7.92; Al 0.11 -1.87 -8.98; Al 3.50 0.11 8.50; Al 0.06 2.17 -8.98; Al -0.63 3.78 8.49; Al 2.46 3.05 8.49; N 4.89 -1.07 7.94; Al -2.78 -1.87 -8.93; Al -2.78 2.17 -8.98; Al 2.92 2.19 -8.94; Al 2.92 -1.85 -9.02; Al -5.67 -3.89 -6.90; Ni -1.33 -3.89 -8.88; Ni 1.50 -3.91 -8.88; Al -4.81 -0.63 8.53; Ni -4.24 0.15 -8.90; Ni 4.35 0.18 -8.90; Al -3.76 -3.58 8.48; Al 4.54 -2.84 8.46; N 0.40 0.79 10.36; Al 5.59 2.31 8.49; N -5.52 -4.02 7.93; Ni -4.22 -3.89 -8.90; Ni 4.34 -3.88 -8.91; N -1.69 -1.39 10.42; N 1.41 -2.13 10.34; Al -5.68 -1.86 -8.97; N -2.74 1.53 10.34; Al -5.66 2.19 -8.95; Al 0.07 0.16 -10.95; N 3.51 0.08 10.42; Al -1.35 0.39 10.99; N -0.62 3.75 10.41; Al 1.76 -0.40 10.95; N 2.47 3.03 10.41; Ni -1.30 -1.89 -10.95; Al -2.81 0.14 -10.92; Ni 1.46 2.19 -10.99; Al -0.31 -2.58 11.05; Al 0.74 2.52 11.05; Al 2.96 0.18 -10.98; Ni -1.37 2.14 -11.13; Ni 1.53 -1.85 -11.21; N -4.81 -0.65 10.44; Al 0.08 -3.89 -10.91; N -3.75 -3.62 10.39; N 4.54 -2.87 10.35; Al -2.37 3.25 10.96; Al -3.42 -1.87 11.08; Al 2.79 -3.28 10.95; Ni -4.19 -1.86 -10.92; Al 3.84 1.84 11.08; Al -2.78 -3.88 -10.87; Ni 4.31 2.21 -10.93; Al -4.48 1.13 11.03; Ni -4.24 2.18 -11.00; N 5.58 2.29 10.38; Al 2.92 4.20 -10.90; Ni 4.37 -1.84 -11.10; Al 4.88 -1.14 11.01; Al -5.66 0.17 -10.94; Al -5.65 -3.89 -10.86; Al -5.52 -4.04 10.88"}, "notes_on_the_results": {"doubts": ["The clean interface is only metastable. "]}, "run_times": ["relaxations with the learned potential PET-MAD, which propose the guest's sites, 3 runs (128 to 196 atoms): 138 to 495 s each on 16 vCPUs (AMD EPYC).", "r²SCAN relaxation, 20 runs (128 to 197 atoms): 128 to 621 s each on 8 vCPUs (AMD EPYC, Intel Xeon).", "r²SCAN single point, with a search for lower electronic states, in the DFT code, 11 runs (128 to 197 atoms): 36 to 183 s each on one H200.", "r²SCAN single point, with a search for lower electronic states, in the DFT code (129 atoms): 39 s on one H100.", "PBEsol stresses of the perfect crystal, for its lattice, in the DFT code (2 atoms): 5 s on 16 vCPUs (AMD EPYC).", "PBEsol single point, with a search for lower electronic states, in the DFT code, 8 runs (128 to 197 atoms): 19 to 87 s each on one H200.", "RPBE stresses of the perfect crystal, for its lattice, in the DFT code (2 atoms): 7 s on 16 vCPUs (AMD EPYC).", "RPBE single point, with a search for lower electronic states, in the DFT code, 2 runs (128 to 129 atoms): 23 to 24 s each on one H100.", "r²SCAN single point, with a search for lower electronic states, in the DFT code (196 atoms): 1,295 s on 16 vCPUs (AMD EPYC).", "RPBE single point, with a search for lower electronic states, in the DFT code, 6 runs (196 to 197 atoms): 22 to 96 s each on one H200.", "r²SCAN relaxation, 15 runs (196 to 197 atoms): 24 to 50 s each on one H200."]}